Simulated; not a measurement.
{"formula": "Ba6AuZn5", "space_group": "Cmmm", "property": "relaxed structure and formation energy", "method": {"name": "r²SCAN", "program": "dft", "known_error": "On alloys and other crystals with few anions or none in our tests, it missed measured formation enthalpies by 0.05 eV per atom and volumes by 1.5% on average. Its competing phases and elements may have used any of our builds. Put on one zero, their energies agreed within 0.13 meV per atom in nine of ten, but about one magnetic run in fifty ended in another state."}, "notes": ["A learned potential took the relaxation's first steps, and DFT finished it. No distortion of lower symmetry was looked for, except any that an order of spins or orbitals brings, so the crystal may be unstable against one.", "The values with spin–orbit coupling rest on a further run, with no atom moved. All the others leave it out.", "The hull is built from a list of measured and predicted phases of these elements, in the same method. Most of those were relaxed by a learned potential and then loosely by DFT, which in a few left the potential's cell as it was.", "In our tests the cohesive energies of 22 transition metals missed by 0.4 eV per atom on average, and a compound carries its elements' errors in proportion.", "The states at the Fermi level are averaged over about 0.1 eV.", "A label such as Ba1 counts that element's sites, in the structure's order.", "The formation energy is relative to bcc Ba, fcc Au and hcp Zn.", "Our list of phases has no other structure of this formula, so none was compared."], "values": {"formation_energy_eV_per_atom": -0.253, "energy_above_hull_meV_per_atom": 40, "cohesive_energy_eV_per_atom": 2.17, "band_gap_eV": 0.0, "states_at_fermi_level_per_eV_per_atom": 0.81, "unenhanced_sommerfeld_coefficient_mJ_per_K2_per_mol_of_atoms": 1.91, "density_g_per_cm3": 5.57, "volume_Å3_per_atom": 33.51, "magnetic_order": "none", "formation_energy_with_spin_orbit_eV_per_atom": -0.252, "band_gap_with_spin_orbit_eV": 0.0, "states_at_fermi_level_with_spin_orbit_per_eV_per_atom": 0.82, "dimensions_of_bonding": 3, "is_polar": false, "nearest_neighbours_Å": {"Ba–Zn": 3.42, "Ba–Au": 3.48}, "neighbours": {"Ba1": "2 Au at 3.49 Å, 6 Zn (4 at 3.53 and 2 at 3.65 Å) and 6 Ba (1 at 3.97, 4 at 4.03 and 1 at 4.14 Å)", "Ba2": "7 Zn at 3.42 to 3.59 Å, 1 Au at 3.48 Å and 6 Ba at 4.03 to 4.14 Å", "Au": "8 Ba (4 at 3.48 and 4 at 3.49 Å) [cube]", "Zn1": "8 Ba (4 at 3.48 and 4 at 3.53 Å)", "Zn2": "8 Ba (2 at 3.42, 4 at 3.51 and 2 at 3.65 Å)", "Zn3": "8 Ba (4 at 3.51, 2 at 3.53 and 2 at 3.59 Å)"}, "shortest_distances_of_other_pairs_Å": {"Zn–Zn": 3.82}, "lowest_mixture_of_other_formulas": [{"formula": "Ba2Zn3", "space_group": "Immm", "share_of_atoms": 0.625, "formation_energy_eV_per_atom": -0.215, "structure_is_from": "Alexandria"}, {"formula": "Ba2Au", "space_group": "Fd-3m", "share_of_atoms": 0.25, "formation_energy_eV_per_atom": -0.562, "structure_is_from": "Alexandria"}, {"formula": "Ba2Zn", "space_group": "I4/mmm", "share_of_atoms": 0.125, "formation_energy_eV_per_atom": -0.149, "structure_is_from": "the Materials Project"}], "energy_above_that_mixture_meV_per_atom": 40}, "structure": {"cell": {"a": 5.732, "b": 17.297, "c": 8.11}, "sites": [["Ba", "4k", 0, 0, 0.2449], ["Ba", "8n", 0, 0.3364, 0.2493], ["Au", "2b", 0.5, 0, 0], ["Zn", "2c", 0.5, 0, 0.5], ["Zn", "4i", 0, 0.1768, 0], ["Zn", "4j", 0, 0.1655, 0.5]], "relaxed_in": "r²SCAN", "before_relaxation": {"source": "a calculated one from the Alexandria database", "space_group": "Cmmm", "cell": {"a": 5.81, "b": 17.471, "c": 8.133}, "sites": [["Ba", "4k", 0, 0, 0.2458], ["Ba", "8n", 0, 0.3359, 0.2492], ["Au", "2b", 0.5, 0, 0], ["Zn", "2c", 0.5, 0, 0.5], ["Zn", "4i", 0, 0.1752, 0], ["Zn", "4j", 0, 0.166, 0.5]]}}, "notes_on_the_results": {"notes": ["The relaxed crystal is itself among the listed phases, one from Alexandria.", "No lower state came from starting with parallel or opposed spins."]}, "run_times": {"relaxation_and_ground_state": ["The learned potential PET-MAD, first guess at the structure, which DFT may not use (12 atoms): 8 s on 4 vCPUs (AMD EPYC).", "r²SCAN single point, 10 runs (12 atoms): from 14 s (72 k-points, light settings) to 48 s (72 k-points, spin-polarised, light settings) on 4 vCPUs (AMD EPYC), summing to 5.4 min.", "r²SCAN single point (12 atoms, 216 k-points): 9 s on 16 vCPUs (AMD EPYC).", "r²SCAN relaxation (12 atoms, 120 k-points, 5 steps): 15 s on 16 vCPUs (AMD EPYC).", "r²SCAN single point with band energies (12 atoms, 144 k-points, bands at 118 k-points): 19 s on 16 vCPUs (AMD EPYC).", "r²SCAN single point with density of states (12 atoms, 48 k-points, 384-point k-mesh for the density of states): 9 s on 16 vCPUs (AMD EPYC).", "r²SCAN+SOC single point with density of states (12 atoms, 48 k-points, 384-point k-mesh for the density of states): 38 s on 16 vCPUs (AMD EPYC).", "Together these used 46 vCPU-minutes."]}}